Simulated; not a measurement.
{"formula": "MoSi2", "space_group": "P6_222", "property": "point defect", "of": {"defect": "N on Si's site"}, "method": {"name": "r²SCAN supercell at one k-point, searched from several starting structures in PBEsol, corrected for its size, and set against HSE06's band edges, with the energies of the states that are stable or nearly so from a larger supercell of 162 atoms", "program": "VASP 6.6.1, with our DFT code for the band edges and the permittivity, and pydefect 0.10.1 for the correction", "known_error": "Twenty donors' levels were 0.15 eV from measured ones on average, but the seven deeper than 0.1 eV were 0.4 off and the worst 1.4; formation energies were 0.5 eV off for Schottky and Frenkel pairs, nearly all in halides, and a like calculation of neutral oxygen vacancies was 0.8 eV off; those tests had no larger supercell."}, "notes": ["Charges from +1 to −3 were calculated, in a supercell of 72 atoms whose images lie 10.3 Å apart. There, at one mean-value k-point, away from Γ, VASP relaxed 30 defect structures with PBEsol, and then, with r²SCAN, the best at each charge that the defect held. A relaxation stops, often at its first step in the second functional, once it is predicted to gain under 4 meV more in the first or 8 meV in the second, and that gain is counted. One that runs out of steps may have up to 50 meV left. The size correction (after Kumagai and Oba) uses a static permittivity of 47 to 55 by axis.", "N₂ is taken as no richer than at 1000 K and 1 bar, and all else is at 0 K.", "Only the nearest neighbours are listed, so longer bonds may be left out.", "The remaining notes are on the crystal's structure and ground state.", "A real form can lie above another if it is made at high pressure or temperature. DFT can also misrank two forms, as r²SCAN puts rutile above anatase, and hcp Co above bcc.", "In an intermetallic compound, boride, carbide or silicide of a transition metal, the gap in r²SCAN can be too wide as well as too narrow."], "caution": "Some of these results are doubtful; see the notes after them.", "values": {"host_band_gap_eV": 0.54, "stable_charges": null, "transition_levels": [{"charges": "0/-1", "above_valence_band_eV": null, "below_conduction_band_eV": null}, {"charges": "-1/-3", "above_valence_band_eV": 0.31, "below_conduction_band_eV": 0.23}], "formation_energy_with_fermi_level_at_valence_band_top_eV": {"0": null, "-1": 4.2, "-3": 4.81}, "formation_energy_with_fermi_level_in_mid_gap_eV": null, "growth_for_these_energies": {"favours_the_defect": "most", "chemical_potentials_from_elements_at_0_K_eV": {"N": -1.88, "Si": -0.49}, "in_equilibrium_with": ["solid Mo₅Si₃ from the Materials Project", "solid Si₃N₄ from the Materials Project"]}}, "structure": {"cell": {"a": 4.584, "c": 6.576}, "sites": [["Mo", "3c", 0.5, 0, 0], ["Si", "6i", 0.1639, 0.3278, 0]], "relaxed_in": "r²SCAN", "starting_structure": "a calculated one from the Materials Project"}, "ground_state": {"method": "r²SCAN", "program": "our DFT code", "energy_above_hull_meV_per_atom": 30, "magnetic_order": "none"}, "notes_on_the_results": {"notes": ["Aligned by the mean electrostatic potential, HSE06's valence-band top lies 0.21 eV below r²SCAN's, and its conduction-band bottom 0.17 eV above r²SCAN's, whose gap is 0.16 eV with the supercell's settings. Unless it is said below, a deep level stays put while those edges move, so its depth changes by that edge's shift.", "With r²SCAN, VASP also relaxed the states that are stable or nearly so in a larger supercell, of 162 atoms whose images lie 13.2 Å apart, and corrected them likewise. That changed their energies by −0.01 eV at −1 and +0.03 eV at −3. The results include those changes, while the structures and any other state's energy are the first cell's. Counting from the valence-band top, the first cell alone gave (0/−1) shallow, under 0.01 eV from the valence-band top by a hydrogen-like model; (−1/−3) unsettled at 0.29 eV. Not all of that is settled.", "The level (−1/−3) is where those two charges cross, but the charge −2 may be stable between them, since its hole might trap itself in so polar a crystal, and no distortion that would trap it was calculated. The charge of −1 may not be stable at all, since the state at a charge of −2 may lie lower.", "At a charge of −1, it has 2 Si at 1.73 to 2.74 Å and 3 Mo at 2.01 to 2.22 Å, where Si had 5 Si at 2.55 to 2.67 Å and 5 Mo at 2.57 to 2.67 Å, and lies 1.2 Å off the site. At a charge of −3, it has 3 Si at 1.76 to 1.97 Å and 2 Mo at 2.15 to 2.19 Å, where Si had 5 Si at 2.55 to 2.67 Å and 5 Mo at 2.57 to 2.67 Å, and lies 1.6 Å off the site.", "These further numbers aren't settled. A state at a charge of −2 isn't counted, since a carrier might trap itself more deeply. If it is counted, then by r²SCAN's own states, at −1, −2 and −3, the metastable (−2/−3) lies 0.23 eV above the valence-band top.", "By a count of its electrons it could be a donor, but no run at a positive charge gave a state that is counted. r²SCAN's valence band lies above HSE06's, and may cover a donor level. So any level near that band may be wrong, and a positive charge may be stable. The hole at a charge of 0 may then be deep, so that charge's energy and levels aren't settled. That charge may be the lowest in mid-gap, so the energy there isn't settled.", "These numbers aren't settled, and are only for information. The charges that came out stable are 0, −1 and −3. With the Fermi level at the valence-band top, the formation energy came out at 4.20 eV at a charge of 0. Counted from the valence-band top, the runs put the level (0/−1) at 0.00 eV. In mid-gap the formation energy came out at 3.93 eV.", "The remaining notes are on the crystal's structure and ground state.", "The crystal lies 30 meV per atom above another structure of this formula, a measured one (COD 1010282) in space group I4/mmm."]}, "run_times": {"this_property": ["Our DFT code, r²SCAN single point (9 atoms, 100 k-points): 3 s on 4 vCPUs (Intel Xeon 6975P-C).", "Our DFT code, HSE06 single point with band energies (9 atoms, 144 k-points, bands at 1 k-point): 24 s on 16 vCPUs (AMD EPYC).", "Our DFT code, r²SCAN single point with band energies (9 atoms, 245 k-points, bands at 4 k-points): 6 s on 4 vCPUs (AMD EPYC).", "Our DFT code, r²SCAN DFPT Γ-point phonons, permittivity and Born charges with their ground state (9 atoms, 384 k-points, 1,152-point k-mesh for the density and further k-points of its own for the field's response): 2.8 min on 4 vCPUs (Intel Xeon Platinum 8488C).", "pydefect, finite-size charge corrections, 32 runs: 2 to 4 s each on 4 vCPUs, summing to 72 s.", "Its runs, timed or not, include those on the perfect crystal, and any on an element, but not those behind its hull of competing phases."]}}